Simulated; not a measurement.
{"formula": "BiTa7O19", "space_group": "P-6c2", "property": "point defect", "of": {"defect": "interstitial Bi"}, "method": {"name": "r²SCAN supercell at one k-point, searched from several starting structures in PBEsol, relaxed in VASP, given its energies by single points in our DFT code, corrected for its size, and set against HSE06's band edges", "program": "VASP 6.6.1 for the supercells' structures, with our DFT code for their energies, our DFT code for the band edges and the permittivity, and pydefect 0.10.1 for the correction", "known_error": "This sort of defect wasn't checked systematically, but donors' levels deeper than 0.1 eV were 0.4 eV from measured ones on average, and anion vacancies' 0.6 eV; formation energies were 0.5 eV off for Schottky and Frenkel pairs, nearly all in halides, and a like calculation of neutral oxygen vacancies was 0.8 eV off. All those tests but the oxygen vacancies' had VASP's energies for the supercells, and not our DFT code's. The cells weren't relaxed again in our DFT code, which would usually change the energies only slightly. A capture's relaxation and emission peak are more sensitive to that."}, "notes": ["Charges from +3 to −1 were calculated, in a supercell of 162 atoms whose images lie 10.8 Å apart. There, at one mean-value k-point, away from Γ, VASP relaxed 19 defect structures with PBEsol, and then, with r²SCAN, the best at each charge that the defect held. A relaxation stops, often at its first step in the second functional, once it is predicted to gain under 4 meV more in the first or 8 meV in the second, and that gain is counted. One that runs out of steps may have up to 50 meV left. The size correction (after Kumagai and Oba) uses a static permittivity of 40 to 75 by axis.", "Each charge's spin was chosen at a k-point that splits degenerate levels, and in PBEsol unless another came close there, so a higher one may be the true one. Only its likeliest places were calculated, so a lower one may have been missed. Only the nearest neighbours are listed, so longer bonds may be left out. In such a compound of Bi and Ta, HSE06's gap may be too wide as well as too narrow, and the levels' depths err with it. The edges' error also passes into the formation energies of charged states, and of those with a shallow or localised carrier.", "The remaining notes are on the crystal's structure and ground state.", "With spin–orbit coupling a gap in r²SCAN is usually too narrow, so it needn't be nearer the real one than the gap without."], "caution": "Some of these results are doubtful; see the notes after them.", "structure": {"cell": {"a": 6.226, "c": 20.055}, "sites": [["Bi", "2a", 0, 0, 0], ["Ta", "2c", "1/3", "2/3", 0], ["Ta", "12l", 0.0266, 0.3341, 0.1564], ["O", "4g", 0, 0, 0.134], ["O", "4h", "1/3", "2/3", 0.1669], ["O", "6k", 0.0437, 0.2922, 0.25], ["O", "12l", 0.0991, 0.3832, 0.0571], ["O", "12l", 0.4209, 0.0875, 0.6537]], "relaxed_in": "r²SCAN", "starting_structure": "a measured one from the Crystallography Open Database"}, "values": {"host_band_gap_eV": 4.42, "stable_charges": [3, 1, 0, -1], "further_charges_may_be_stable": true, "transition_levels": [{"charges": "+3/+1", "above_valence_band_eV": 3.35, "below_conduction_band_eV": 1.07}, {"charges": "+1/0", "above_valence_band_eV": 3.56, "below_conduction_band_eV": 0.86}, {"charges": "0/-1", "above_valence_band_eV": 3.8, "below_conduction_band_eV": 0.62}], "formation_energy_with_fermi_level_at_valence_band_top_eV": {"+3": -7.09, "+2": -3.6, "+1": -0.39, "0": 3.16, "-1": 6.96}, "formation_energy_with_fermi_level_in_mid_gap_eV": -0.47, "growth_for_these_energies": {"favours_the_defect": "most", "chemical_potentials_from_elements_at_0_K_eV": {"Bi": 0.0}, "in_equilibrium_with": ["elemental Bi"]}, "opposite_growth": {"chemical_potentials_from_elements_at_0_K_eV": {"Bi": -2.36}, "in_equilibrium_with": ["O₂ gas at 1000 K and 1 bar", "solid Ta₂O₅ (structure by analogy)"], "adds_to_formation_energy_eV": 2.36}, "unpaired_electrons": {"+3": 0, "+1": 0, "0": 1, "-1": 0}, "capture_of_a_carrier": {"charge_before": 1, "captures": "hole", "zero_phonon_line_eV": 3.21, "relaxation_energy_eV": 1.16, "mean_phonon_energy_meV": 45, "huang_rhys_factor": null, "classical_barrier_to_nonradiative_capture_eV": null, "emission_peak_if_radiative_eV": 2.04, "emission_width_at_300_K_eV": 0.64}}, "ground_state": {"method": "r²SCAN", "program": "our DFT code", "energy_above_hull_meV_per_atom": 0, "magnetic_order": "none"}, "notes_on_the_results": {"notes": ["Aligned by the mean electrostatic potential, HSE06's valence-band top lies 0.55 eV below r²SCAN's, and its conduction-band bottom 0.30 eV above r²SCAN's, whose gap is 3.57 eV with the supercell's settings. These values leave out spin–orbit coupling, which narrows the ground state's gap by 0.31 eV. Unless it is said below, a deep level stays put while those edges move, so its depth changes by that edge's shift.", "The formation energies and levels are from single points in our DFT code with r²SCAN, at the same k-point, on the structures that VASP relaxed: the perfect cell's and the defect's at charges of +3, +2, +1, 0 and −1. The elements' energies are our DFT code's too, as the chemical potentials are. The structures, the spins, the orbitals that decide which states count and the relaxation that follows a capture are VASP's. So are r²SCAN's own gap and band edges above, and the energy by which the perfect crystal traps a carrier, which therefore compares only roughly with the energies here.", "The level (+3/+1) takes more than one electron at once (negative U), and there the charge +2 lies 0.14 eV higher.", "At a charge of +3, it has 6 O at 2.37 to 2.42 Å. At a charge of +1, it has 3 O at 2.28 to 2.75 Å. At a charge of 0, with one unpaired electron and 74% of the atoms' spin on one Bi, it has 6 O at 2.55 to 3.08 Å and 1 Bi at 2.96 Å. At a charge of −1, it has 1 O at 2.32 Å.", "At a charge of +1 the defect can capture a hole from the valence-band top, which frees 3.21 eV. The atoms then move, by 7.3 amu^½ Å in mass-weighted distance, and give 1.16 eV to phonons, so the emission peaks at 2.04 eV. Of that relaxation, 0.20 eV is the correction for the cell's size, mostly for the ions' polarisation beyond it. The motion and its forces are only those within the cell. By the forces that set off that motion, the phonons' mean energy is 45 meV. That makes the band 0.54 eV wide at half its height in the cold, and 0.64 eV at 300 K. The classical barrier to capture and the Huang–Rhys factor are too sensitive to the small forces that were left on the initial structure to be given. Any error in HSE06's gap passes into these energies. This capture is at the level (+2/+1), 3.21 eV above the valence-band top and 1.21 eV below the conduction-band bottom. That isn't among the levels above, since the state at a charge of +2 misses being stable by 0.14 eV where it comes nearest. In that state, with one unpaired electron and 72% of the atoms' spin on one Bi, it has 4 O at 2.29 to 2.79 Å. Stiff modes rule the phonons' mean energy, and far softer ones the atoms' motion, so a Huang–Rhys factor made from that energy couldn't be trusted. The hole is taken from its band's edge, though by this method it first traps itself in this crystal, by 0.62 eV, which would lower the zero-phonon line by as much. In our tests in GaN, this method's emission peaks were 0.15 to 0.9 eV too low.", "The search stops at a charge of +3, though the defect has more electrons to lose. So a level may be missing, and the formation energy too high where the Fermi level is low.", "O₂ is taken as no richer than at 1000 K and 1 bar, and all else is at 0 K. With the Fermi level less than 2.36 eV above the valence-band top its energy is below zero, so it would form until it had pushed the Fermi level back.", "The remaining notes are on the crystal's structure and ground state.", "The ground state's band edges weren't searched for again with spin–orbit coupling, so its gap with that may be too wide.", "Without spin–orbit coupling, a wide gap in r²SCAN of an oxide of Bi is typically within about 10% of the measured edge of absorption."]}, "run_times": {"this_property": ["Our DFT code, r²SCAN single point, 7 runs: from 49 s (54 atoms, 32 k-points) to 3.8 min (163 atoms, 1 k-point, spin-polarised, charged cell) on 4 vCPUs, summing to 15 min.", "Our DFT code, HSE06 single point with band energies (54 atoms, 9 k-points, bands at 1 k-point): 3.2 min on 16 vCPUs (AMD EPYC).", "Our DFT code, r²SCAN single point with band energies (54 atoms, 50 k-points, bands at 4 k-points): 45 s on 4 vCPUs (Intel Xeon 6975P-C).", "Our DFT code, r²SCAN DFPT Γ-point phonons, permittivity and Born charges with their ground state (54 atoms, 32 k-points, further k-points of its own for the field's response): 8.1 min on 16 vCPUs (AMD EPYC).", "pydefect, finite-size charge corrections, 24 runs: 2 to 4 s each on 4 vCPUs, summing to 71 s.", "Its runs, timed or not, include those on the perfect crystal, and any on an element, but not those behind its hull of competing phases."]}}